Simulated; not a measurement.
{"material": "amorphous Ga₂O₃ on SiGe", "family": "amorphous insulators on silicon, germanium and other cubic channels", "design": {"channel": "SiGe", "host": "Ga", "guest": null, "share": 0.3, "nitrogen": 0}, "what": "one periodic stack of amorphous Ga₂O₃ and SiGe(001), with two interfaces", "formula": "Ga58Ge44O103Si44", "method": "A stack is periodic, with two abrupt interfaces on SiGe(001), and has no native oxide, interlayer, hydrogen or fixed charge. The insulator has just enough extra anions to take the electrons of the faces' cut bonds. The channel is an unstrained, ordered cell of eight atoms, and not a random alloy. The insulator was melted and quenched between the faces by the learned potential PET-MAD, with every mass set to 25 u, under restraints that keep the channel whole, its back bonds free of anions, the anions apart and the film unpolarised. Then r²SCAN relaxed it for up to about eight steps at one k-point, with the channel's inner planes held, and lined up the two sides by the potentials at their atoms. The insulator's edges are medians over 6 cells of the glass alone, which PET-MAD quenched and r²SCAN relaxed. They are from PBE0 with 1/ε∞ of exact exchange, in one snapshot of PET-MAD's zero-point and 300 K vibrations. The channel's edges are HSE06's at r²SCAN's lattice, with the valence edge raised as spin–orbit coupling raises r²SCAN's. The code is our DFT code, but for the channel's lattice and spin–orbit shift and the glass's ε∞, which are VASP's.", "check_against_measurements": {"summary": "This method failed its check, against internal photoemission from one group on 12 channels and photoemission from seven groups on silicon. Between channels, a change in the insulator's conduction edge over the channel's valence edge was 0.68 eV off (root mean square), where 0.5 was allowed and predicting no change gives 0.70. A change of insulator was 0.69 eV off for electrons, against 0.64, and 0.87 for holes, against 0.92. Without silica, both were about twice as far off as predicting no change. Against internal photoemission, the conduction edges of insulators other than silica lay 0.5 eV too low on silicon, on average, and 0.5 eV too high on germanium. Barriers for holes were 0.7 eV too high on average, and Al₂O₃'s and HfO₂'s on silicon 0.9 to 2.3 eV too high. Nine of the alloy channels weren't compared, SiGe among them. The channel's gap, which the barrier for electrons subtracts, is unchecked, as are the density, the permittivity and the bonds.", "properties": {}}, "caveats": ["The potential feels no long-range field, and it sets where the ions near the interface end up, and so the interface's dipole. Melting eight pairs again in r²SCAN moved their mean barriers by up to 0.7 eV, and the standard errors leave that out.", "A stack has a gap if r²SCAN gives it over 0.3 eV at its one k-point. The others are averaged in, and the mean is unsound if they are the majority.", "By our own rule, a cell is partly crystallised if its cations' strongest Bragg peak is over half a perfect crystal's. Glassy ones have 0.15 to 0.4 of it, and some lie between.", "The hybrid's gaps of these glasses can miss those of real films by about 2 eV either way. Silica's is 9.9 eV against a measured 8.9 (Afanas'ev and Stesmans, 2000)."], "this_stack": {"electron_barrier_ev": null, "hole_barrier_ev": null, "r2scan_gap_at_one_k_point_ev": 0.132}, "mean_of_all_stacks": {"electron_barrier_ev": null, "hole_barrier_ev": null, "percent_with_a_gap": 20.0}, "partly_crystallised": false, "strongest_bragg_peak_of_the_cations": 0.195, "mean_atom_of_the_channel_faces": {"bonds_to_insulator_anions": 2.062, "bonds_to_insulator_cations": 0.062, "bonds_along_the_face": 0.0, "share_with_under_four_bonds": 0.0}, "largest_force_left_ev_angstrom": 0.085, "quench_ps": 14.4, "structure_from_learned_potential": {"lattice_angstrom": [[11.106, 0.0, 0.0], [0.0, 11.106, 0.0], [0.0, 0.0, 33.26]], "sites_fractional": [["Si", 0.0168, 0.006, 0.4239], ["Ge", 0.2594, 0.278, 0.4178], ["Si", 0.0134, 0.5284, 0.4175], ["Ge", 0.2286, 0.7321, 0.4216], ["Si", 0.5194, 0.0134, 0.4108], ["Ge", 0.7351, 0.2216, 0.4162], ["Si", 0.5149, 0.483, 0.4244], ["Ge", 0.7165, 0.7326, 0.4163], ["Si", 0.1164, 0.3866, 0.3762], ["Ge", 0.371, 0.1269, 0.3766], ["Si", 0.1139, 0.8704, 0.3781], ["Ge", 0.388, 0.619, 0.3825], ["Si", 0.6246, 0.3709, 0.3764], ["Ge", 0.8953, 0.1255, 0.3777], ["Si", 0.6183, 0.8726, 0.3704], ["Ge", 0.8766, 0.6324, 0.3761], ["Si", 0.0062, 0.2537, 0.3343], ["Ge", 0.2425, 0.9976, 0.3361], ["Si", 0.0005, 0.7512, 0.3335], ["Ge", 0.2523, 0.5055, 0.3361], ["Si", 0.5005, 0.2493, 0.3345], ["Ge", 0.7559, 0.0022, 0.3348], ["Si", 0.4966, 0.744, 0.3338], ["Ge", 0.7483, 0.5003, 0.3355], ["Si", 0.1223, 0.125, 0.2922], ["Ge", 0.3778, 0.375, 0.2922], ["Si", 0.1223, 0.625, 0.2922], ["Ge", 0.3778, 0.875, 0.2922], ["Si", 0.6223, 0.125, 0.2922], ["Ge", 0.8778, 0.375, 0.2922], ["Si", 0.6223, 0.625, 0.2922], ["Ge", 0.8778, 0.875, 0.2922], ["Si", 0.0027, 0.0, 0.2504], ["Ge", 0.2472, 0.25, 0.2504], ["Si", 0.0027, 0.5, 0.2504], ["Ge", 0.2472, 0.75, 0.2504], ["Si", 0.5027, 0.0, 0.2504], ["Ge", 0.7472, 0.25, 0.2504], ["Si", 0.5027, 0.5, 0.2504], ["Ge", 0.7472, 0.75, 0.2504], ["Si", 0.1223, 0.375, 0.2087], ["Ge", 0.3778, 0.125, 0.2087], ["Si", 0.1223, 0.875, 0.2087], ["Ge", 0.3778, 0.625, 0.2087], ["Si", 0.6223, 0.375, 0.2087], ["Ge", 0.8778, 0.125, 0.2087], ["Si", 0.6223, 0.875, 0.2087], ["Ge", 0.8778, 0.625, 0.2087], ["Si", 0.0027, 0.25, 0.167], ["Ge", 0.2472, 0.0, 0.167], ["Si", 0.0027, 0.75, 0.167], ["Ge", 0.2472, 0.5, 0.167], ["Si", 0.5027, 0.25, 0.167], ["Ge", 0.7472, 0.0, 0.167], ["Si", 0.5027, 0.75, 0.167], ["Ge", 0.7472, 0.5, 0.167], ["Si", 0.1223, 0.125, 0.1252], ["Ge", 0.3778, 0.375, 0.1252], ["Si", 0.1223, 0.625, 0.1252], ["Ge", 0.3778, 0.875, 0.1252], ["Si", 0.6223, 0.125, 0.1252], ["Ge", 0.8778, 0.375, 0.1252], ["Si", 0.6223, 0.625, 0.1252], ["Ge", 0.8778, 0.875, 0.1252], ["Si", 0.0013, 0.0034, 0.0814], ["Ge", 0.2424, 0.2563, 0.0821], ["Si", 0.0032, 0.5093, 0.0811], ["Ge", 0.2495, 0.7478, 0.0837], ["Si", 0.504, 0.9993, 0.0854], ["Ge", 0.7571, 0.2441, 0.0828], ["Si", 0.5051, 0.5021, 0.083], ["Ge", 0.7509, 0.7497, 0.0802], ["Si", 0.1296, 0.393, 0.0382], ["Ge", 0.3819, 0.1281, 0.0463], ["Si", 0.1291, 0.8786, 0.043], ["Ge", 0.3878, 0.6341, 0.0412], ["Si", 0.6386, 0.3823, 0.0449], ["Ge", 0.8915, 0.1331, 0.0348], ["Si", 0.6242, 0.8847, 0.0415], ["Ge", 0.8962, 0.6454, 0.0349], ["Si", 0.9975, 0.2907, 0.9945], ["Ge", 0.2707, 0.9903, 0.0024], ["Si", 0.0499, 0.7612, 0.9904], ["Ge", 0.251, 0.5368, 0.9932], ["Si", 0.5257, 0.2398, 0.011], ["Ge", 0.7261, 0.0284, 0.9958], ["Si", 0.4822, 0.7851, 0.001], ["Ge", 0.7808, 0.4888, 0.9994], ["Ga", 0.4853, 0.2737, 0.6344], ["O", 0.5712, 0.0735, 0.7898], ["Ga", 0.1502, 0.4303, 0.7298], ["Ga", 0.3306, 0.2751, 0.8504], ["O", 0.5119, 0.4014, 0.7545], ["Ga", 0.1812, 0.1698, 0.9268], ["O", 0.3311, 0.4016, 0.5282], ["O", 0.6864, 0.998, 0.6083], ["Ga", 0.4513, 0.7358, 0.677], ["Ga", 0.8519, 0.2234, 0.5093], ["O", 0.6651, 0.2316, 0.7331], ["Ga", 0.6161, 0.3754, 0.7135], ["Ga", 0.3623, 0.951, 0.8683], ["O", 0.6274, 0.604, 0.4359], ["Ga", 0.0241, 0.7552, 0.8258], ["O", 0.8538, 0.7569, 0.8202], ["O", 0.8111, 0.3595, 0.5387], ["O", 0.8355, 0.6795, 0.7393], ["O", 0.9436, 0.9616, 0.6178], ["O", 0.4997, 0.1385, 0.6675], ["Ga", 0.0515, 0.8863, 0.6571], ["O", 0.5652, 0.3988, 0.6614], ["O", 0.4313, 0.7951, 0.5779], ["O", 0.3488, 0.0913, 0.8382], ["Ga", 0.5773, 0.8636, 0.4808], ["O", 0.5727, 0.541, 0.5489], ["Ga", 0.1554, 0.3103, 0.5206], ["O", 0.8482, 0.091, 0.5425], ["Ga", 0.8469, 0.3508, 0.8119], ["Ga", 0.6159, 0.3322, 0.8604], ["O", 0.9867, 0.8584, 0.8694], ["O", 0.1464, 0.263, 0.7259], ["O", 0.4614, 0.6297, 0.7167], ["O", 0.03, 0.7297, 0.6792], ["Ga", 0.2824, 0.7699, 0.6026], ["O", 0.7404, 0.443, 0.8655], ["O", 0.1907, 0.2, 0.56], ["O", 0.0751, 0.9806, 0.702], ["O", 0.7204, 0.5442, 0.9548], ["O", 0.205, 0.5012, 0.6841], ["Ga", 0.2231, 0.2108, 0.6127], ["Ga", 0.7576, 0.6593, 0.7891], ["Ga", 0.228, 0.5363, 0.8183], ["Ga", 0.9194, 0.4526, 0.5046], ["O", 0.4411, 0.308, 0.9789], ["O", 0.0259, 0.8447, 0.952], ["O", 0.8836, 0.3738, 0.9818], ["O", 0.3785, 0.8791, 0.9869], ["Ga", 0.4125, 0.0203, 0.7895], ["Ga", 0.1945, 0.9472, 0.4913], ["O", 0.7365, 0.9902, 0.8591], ["Ga", 0.9275, 0.3049, 0.6514], ["Ga", 0.3866, 0.5344, 0.8983], ["Ga", 0.4492, 0.0666, 0.5364], ["O", 0.298, 0.454, 0.8599], ["Ga", 0.1044, 0.9171, 0.9078], ["O", 0.4685, 0.9384, 0.4486], ["O", 0.7952, 0.5832, 0.5141], ["O", 0.3144, 0.9593, 0.7409], ["O", 0.1371, 0.0389, 0.45], ["Ga", 0.3702, 0.0458, 0.694], ["O", 0.2432, 0.8602, 0.8873], ["O", 0.1884, 0.2734, 0.8211], ["O", 0.0727, 0.4745, 0.5286], ["O", 0.2488, 0.7934, 0.4721], ["O", 0.8997, 0.3282, 0.7558], ["O", 0.3943, 0.372, 0.4281], ["Ga", 0.4715, 0.7217, 0.8233], ["Ga", 0.5539, 0.7803, 0.9113], ["Ga", 0.8163, 0.8414, 0.8666], ["O", 0.926, 0.4754, 0.4508], ["Ga", 0.1101, 0.5956, 0.5615], ["Ga", 0.0631, 0.568, 0.6605], ["O", 0.7313, 0.4905, 0.7034], ["O", 0.533, 0.4518, 0.4739], ["O", 0.9701, 0.6846, 0.5767], ["O", 0.3845, 0.1715, 0.757], ["O", 0.9164, 0.1777, 0.6892], ["Ga", 0.453, 0.4288, 0.5625], ["O", 0.0006, 0.2833, 0.4985], ["O", 0.1366, 0.6478, 0.9813], ["O", 0.7088, 0.7296, 0.8923], ["O", 0.2453, 0.1053, 0.6616], ["Ga", 0.0672, 0.1581, 0.8361], ["O", 0.8114, 0.2454, 0.6153], ["O", 0.4375, 0.088, 0.5913], ["Ga", 0.2282, 0.2102, 0.7714], ["O", 0.5102, 0.9377, 0.8992], ["O", 0.4158, 0.5404, 0.6016], ["Ga", 0.0921, 0.1501, 0.6866], ["O", 0.0758, 0.255, 0.9561], ["O", 0.31, 0.5117, 0.9455], ["Ga", 0.9937, 0.711, 0.7346], ["Ga", 0.2978, 0.5091, 0.6379], ["Ga", 0.8684, 0.4886, 0.7368], ["O", 0.231, 0.7058, 0.5521], ["O", 0.7585, 0.5148, 0.6072], ["O", 0.5798, 0.6758, 0.6449], ["O", 0.7227, 0.8076, 0.4638], ["O", 0.0635, 0.9249, 0.5267], ["O", 0.1462, 0.5437, 0.6125], ["Ga", 0.4686, 0.2905, 0.9269], ["Ga", 0.8084, 0.6376, 0.5662], ["O", 0.3206, 0.2402, 0.9056], ["Ga", 0.727, 0.0805, 0.8107], ["Ga", 0.5322, 0.663, 0.5888], ["O", 0.9429, 0.458, 0.6692], ["Ga", 0.4083, 0.3218, 0.4855], ["O", 0.3564, 0.6301, 0.7992], ["Ga", 0.8351, 0.083, 0.601], ["O", 0.9078, 0.9778, 0.4554], ["Ga", 0.83, 0.1868, 0.7373], ["O", 0.0905, 0.611, 0.8298], ["O", 0.4195, 0.877, 0.8202], ["O", 0.4827, 0.1902, 0.5042], ["Ga", 0.642, 0.0453, 0.904], ["Ga", 0.5409, 0.2419, 0.7786], ["O", 0.073, 0.8093, 0.7712], ["Ga", 0.6675, 0.5398, 0.6548], ["O", 0.1421, 0.8567, 0.6113], ["O", 0.4556, 0.9083, 0.6679], ["O", 0.8401, 0.0638, 0.7728], ["O", 0.5418, 0.7264, 0.9617], ["O", 0.8115, 0.5022, 0.7906], ["O", 0.3104, 0.6937, 0.6501], ["O", 0.1262, 0.0771, 0.7866], ["O", 0.6799, 0.7374, 0.5767], ["O", 0.9349, 0.2467, 0.8414], ["O", 0.461, 0.6771, 0.8791], ["O", 0.213, 0.0303, 0.9544], ["Ga", 0.1473, 0.948, 0.7529], ["O", 0.6274, 0.1028, 0.4231], ["O", 0.7608, 0.2542, 0.4663], ["Ga", 0.5282, 0.0129, 0.6295], ["O", 0.563, 0.3155, 0.5854], ["O", 0.4791, 0.3066, 0.8282], ["O", 0.0749, 0.2399, 0.6381], ["O", 0.6139, 0.1454, 0.9875], ["O", 0.1037, 0.085, 0.8856], ["O", 0.3311, 0.334, 0.6271], ["O", 0.5898, 0.9598, 0.5266], ["O", 0.3306, 0.949, 0.5226], ["O", 0.1193, 0.6164, 0.4344], ["O", 0.2626, 0.4484, 0.7692], ["Ga", 0.6917, 0.8951, 0.5636], ["Ga", 0.0053, 0.8547, 0.5748], ["Ga", 0.3581, 0.7767, 0.5209], ["O", 0.7023, 0.2535, 0.8169], ["Ga", 0.7227, 0.3646, 0.584], ["Ga", 0.6225, 0.5835, 0.4965], ["O", 0.5911, 0.2029, 0.8997], ["O", 0.8468, 0.8607, 0.546], ["O", 0.5025, 0.7223, 0.4987], ["O", 0.6018, 0.6734, 0.7973], ["Ga", 0.9084, 0.9632, 0.5086], ["O", 0.2425, 0.2687, 0.4717], ["Ga", 0.7127, 0.5562, 0.9022], ["O", 0.7344, 0.9837, 0.9445], ["O", 0.031, 0.5445, 0.7379], ["O", 0.5219, 0.4309, 0.9015], ["Ga", 0.4141, 0.5362, 0.7573]]}, "structure_after_r2scan": {"lattice_angstrom": [[11.106, 0.0, 0.0], [0.0, 11.106, 0.0], [0.0, 0.0, 33.26]], "sites_fractional": [["Si", 0.0084, 0.9955, 0.4229], ["Ge", 0.2523, 0.2716, 0.4142], ["Si", 0.0084, 0.5213, 0.4164], ["Ge", 0.2204, 0.7232, 0.4207], ["Si", 0.5151, 0.0097, 0.4108], ["Ge", 0.7282, 0.2184, 0.4167], ["Si", 0.5074, 0.4761, 0.4225], ["Ge", 0.7109, 0.7274, 0.4168], ["Si", 0.1117, 0.3825, 0.3748], ["Ge", 0.3675, 0.122, 0.376], ["Si", 0.1106, 0.8641, 0.3779], ["Ge", 0.3824, 0.6169, 0.3828], ["Si", 0.6218, 0.366, 0.3763], ["Ge", 0.891, 0.1246, 0.3789], ["Si", 0.6156, 0.869, 0.371], ["Ge", 0.8724, 0.6301, 0.3765], ["Si", 0.0018, 0.2498, 0.3337], ["Ge", 0.2396, 0.993, 0.3355], ["Si", 0.9966, 0.7478, 0.3331], ["Ge", 0.2495, 0.5029, 0.3356], ["Si", 0.4977, 0.2464, 0.3341], ["Ge", 0.7539, 0.9992, 0.3352], ["Si", 0.4939, 0.7418, 0.3338], ["Ge", 0.7451, 0.4971, 0.3352], ["Si", 0.1223, 0.125, 0.2922], ["Ge", 0.3778, 0.375, 0.2922], ["Si", 0.1223, 0.625, 0.2922], ["Ge", 0.3778, 0.875, 0.2922], ["Si", 0.6223, 0.125, 0.2922], ["Ge", 0.8778, 0.375, 0.2922], ["Si", 0.6223, 0.625, 0.2922], ["Ge", 0.8778, 0.875, 0.2922], ["Si", 0.0027, 0.0, 0.2504], ["Ge", 0.2472, 0.25, 0.2504], ["Si", 0.0027, 0.5, 0.2504], ["Ge", 0.2472, 0.75, 0.2504], ["Si", 0.5027, 0.0, 0.2504], ["Ge", 0.7472, 0.25, 0.2504], ["Si", 0.5027, 0.5, 0.2504], ["Ge", 0.7472, 0.75, 0.2504], ["Si", 0.1223, 0.375, 0.2087], ["Ge", 0.3778, 0.125, 0.2087], ["Si", 0.1223, 0.875, 0.2087], ["Ge", 0.3778, 0.625, 0.2087], ["Si", 0.6223, 0.375, 0.2087], ["Ge", 0.8778, 0.125, 0.2087], ["Si", 0.6223, 0.875, 0.2087], ["Ge", 0.8778, 0.625, 0.2087], ["Si", 0.0027, 0.25, 0.167], ["Ge", 0.2472, 0.0, 0.167], ["Si", 0.0027, 0.75, 0.167], ["Ge", 0.2472, 0.5, 0.167], ["Si", 0.5027, 0.25, 0.167], ["Ge", 0.7472, 0.0, 0.167], ["Si", 0.5027, 0.75, 0.167], ["Ge", 0.7472, 0.5, 0.167], ["Si", 0.1223, 0.125, 0.1252], ["Ge", 0.3778, 0.375, 0.1252], ["Si", 0.1223, 0.625, 0.1252], ["Ge", 0.3778, 0.875, 0.1252], ["Si", 0.6223, 0.125, 0.1252], ["Ge", 0.8778, 0.375, 0.1252], ["Si", 0.6223, 0.625, 0.1252], ["Ge", 0.8778, 0.875, 0.1252], ["Si", 0.0007, 0.0017, 0.0816], ["Ge", 0.2424, 0.2545, 0.0827], ["Si", 0.0023, 0.508, 0.0809], ["Ge", 0.25, 0.7459, 0.0842], ["Si", 0.5018, 0.9988, 0.0854], ["Ge", 0.756, 0.2432, 0.0829], ["Si", 0.5041, 0.5013, 0.0834], ["Ge", 0.7497, 0.749, 0.0808], ["Si", 0.1259, 0.386, 0.0385], ["Ge", 0.3751, 0.1221, 0.0456], ["Si", 0.1239, 0.8713, 0.0435], ["Ge", 0.3837, 0.6279, 0.0407], ["Si", 0.6317, 0.3767, 0.0449], ["Ge", 0.8861, 0.1266, 0.0346], ["Si", 0.6192, 0.8792, 0.042], ["Ge", 0.887, 0.6385, 0.0343], ["Si", 0.9915, 0.2827, 0.9962], ["Ge", 0.2653, 0.9778, 0.0029], ["Si", 0.0399, 0.75, 0.9929], ["Ge", 0.2429, 0.529, 0.9946], ["Si", 0.52, 0.2334, 0.0113], ["Ge", 0.718, 0.0208, 0.9968], ["Si", 0.4788, 0.7791, 0.0017], ["Ge", 0.7731, 0.478, 0.9999], ["Ga", 0.4655, 0.2386, 0.6281], ["O", 0.5538, 0.0472, 0.7905], ["Ga", 0.1281, 0.4067, 0.7292], ["Ga", 0.3166, 0.2478, 0.8514], ["O", 0.4916, 0.3713, 0.7507], ["Ga", 0.1648, 0.1521, 0.9281], ["O", 0.3169, 0.3853, 0.5257], ["O", 0.6705, 0.9729, 0.6072], ["Ga", 0.4325, 0.7082, 0.676], ["Ga", 0.8449, 0.2025, 0.5079], ["O", 0.6478, 0.202, 0.7333], ["Ga", 0.5959, 0.3386, 0.71], ["Ga", 0.3476, 0.9261, 0.8691], ["O", 0.6192, 0.597, 0.4354], ["Ga", 0.0207, 0.738, 0.8267], ["O", 0.853, 0.7282, 0.8208], ["O", 0.8133, 0.3365, 0.5405], ["O", 0.8183, 0.6569, 0.7383], ["O", 0.9251, 0.9372, 0.6164], ["O", 0.4796, 0.1112, 0.6667], ["Ga", 0.0315, 0.8625, 0.6558], ["O", 0.5487, 0.363, 0.6578], ["O", 0.4151, 0.7746, 0.5786], ["O", 0.3366, 0.0677, 0.8397], ["Ga", 0.5627, 0.8513, 0.4794], ["O", 0.5548, 0.5278, 0.5471], ["Ga", 0.1452, 0.2936, 0.5168], ["O", 0.8367, 0.0681, 0.5403], ["Ga", 0.8213, 0.336, 0.8141], ["Ga", 0.5975, 0.3074, 0.8611], ["O", 0.9775, 0.8396, 0.8699], ["O", 0.1301, 0.2384, 0.7258], ["O", 0.4416, 0.6176, 0.7198], ["O", 0.012, 0.7053, 0.6782], ["Ga", 0.2649, 0.7449, 0.6022], ["O", 0.7282, 0.4158, 0.865], ["O", 0.1758, 0.1836, 0.5574], ["O", 0.0545, 0.9588, 0.7006], ["O", 0.7097, 0.5206, 0.9534], ["O", 0.1829, 0.4728, 0.6823], ["Ga", 0.2, 0.1893, 0.6105], ["Ga", 0.743, 0.6482, 0.7889], ["Ga", 0.2245, 0.5116, 0.8193], ["Ga", 0.9069, 0.4308, 0.5016], ["O", 0.4339, 0.2983, 0.9786], ["O", 0.0093, 0.83, 0.9535], ["O", 0.8806, 0.3687, 0.9825], ["O", 0.3769, 0.8729, 0.9857], ["Ga", 0.3947, 0.9962, 0.7901], ["Ga", 0.1801, 0.9331, 0.4918], ["O", 0.7272, 0.9672, 0.8592], ["Ga", 0.9067, 0.2809, 0.6502], ["Ga", 0.3758, 0.5106, 0.8989], ["Ga", 0.4355, 0.0531, 0.535], ["O", 0.2817, 0.4276, 0.8621], ["Ga", 0.091, 0.8997, 0.9104], ["O", 0.4592, 0.9344, 0.4483], ["O", 0.7789, 0.5598, 0.5135], ["O", 0.294, 0.9402, 0.7381], ["O", 0.1231, 0.0281, 0.452], ["Ga", 0.3492, 0.0164, 0.6902], ["O", 0.2268, 0.8393, 0.8886], ["O", 0.1748, 0.2496, 0.8213], ["O", 0.0602, 0.4553, 0.526], ["O", 0.2393, 0.7828, 0.4721], ["O", 0.8755, 0.3114, 0.7576], ["O", 0.3863, 0.3647, 0.4263], ["Ga", 0.4624, 0.7041, 0.8232], ["Ga", 0.5478, 0.7547, 0.9113], ["Ga", 0.8076, 0.8185, 0.8653], ["O", 0.9182, 0.4681, 0.4492], ["Ga", 0.0944, 0.5752, 0.5593], ["Ga", 0.0436, 0.5442, 0.6583], ["O", 0.7088, 0.46, 0.7021], ["O", 0.5226, 0.4417, 0.4722], ["O", 0.9531, 0.6618, 0.5754], ["O", 0.367, 0.1482, 0.7598], ["O", 0.8997, 0.1612, 0.6904], ["Ga", 0.44, 0.4114, 0.5593], ["O", 0.9913, 0.2637, 0.4948], ["O", 0.1311, 0.6414, 0.9822], ["O", 0.705, 0.7057, 0.8921], ["O", 0.2244, 0.0801, 0.659], ["Ga", 0.0494, 0.1404, 0.8373], ["O", 0.7912, 0.2179, 0.6145], ["O", 0.4319, 0.0784, 0.5911], ["Ga", 0.2101, 0.1846, 0.7717], ["O", 0.5014, 0.9098, 0.8964], ["O", 0.3979, 0.5154, 0.6003], ["Ga", 0.0737, 0.1281, 0.6856], ["O", 0.0648, 0.2434, 0.9568], ["O", 0.3003, 0.5027, 0.9463], ["Ga", 0.9781, 0.6858, 0.7341], ["Ga", 0.2776, 0.4797, 0.6356], ["Ga", 0.8408, 0.469, 0.7374], ["O", 0.2173, 0.6847, 0.5513], ["O", 0.7396, 0.4898, 0.6057], ["O", 0.5598, 0.6443, 0.6448], ["O", 0.7121, 0.7962, 0.4662], ["O", 0.0454, 0.9002, 0.525], ["O", 0.1285, 0.5207, 0.6105], ["Ga", 0.4557, 0.2635, 0.9277], ["Ga", 0.7911, 0.6132, 0.5655], ["O", 0.3069, 0.2158, 0.9066], ["Ga", 0.7091, 0.0544, 0.8109], ["Ga", 0.5152, 0.6413, 0.5885], ["O", 0.9222, 0.4357, 0.6657], ["Ga", 0.3969, 0.31, 0.4822], ["O", 0.3695, 0.5856, 0.8024], ["Ga", 0.8182, 0.0582, 0.598], ["O", 0.8949, 0.9617, 0.4526], ["Ga", 0.8141, 0.1667, 0.7389], ["O", 0.0916, 0.5962, 0.8278], ["O", 0.3836, 0.8497, 0.8186], ["O", 0.4667, 0.1779, 0.5035], ["Ga", 0.6301, 0.0205, 0.9042], ["Ga", 0.5234, 0.2167, 0.779], ["O", 0.0589, 0.7863, 0.7697], ["Ga", 0.6476, 0.5072, 0.6529], ["O", 0.124, 0.8312, 0.6106], ["O", 0.4355, 0.8801, 0.665], ["O", 0.8249, 0.042, 0.7735], ["O", 0.5396, 0.7159, 0.963], ["O", 0.7735, 0.4845, 0.7899], ["O", 0.2924, 0.6659, 0.6493], ["O", 0.1087, 0.0527, 0.7868], ["O", 0.6657, 0.7154, 0.5783], ["O", 0.9216, 0.2354, 0.8408], ["O", 0.4547, 0.6523, 0.8789], ["O", 0.1993, 0.0123, 0.9547], ["Ga", 0.1283, 0.927, 0.7514], ["O", 0.6225, 0.0979, 0.4249], ["O", 0.7512, 0.2536, 0.4674], ["Ga", 0.514, 0.9867, 0.6287], ["O", 0.5488, 0.2967, 0.5815], ["O", 0.4621, 0.2858, 0.8274], ["O", 0.0531, 0.2138, 0.6365], ["O", 0.6093, 0.1404, 0.9875], ["O", 0.0858, 0.068, 0.8866], ["O", 0.3119, 0.3071, 0.6259], ["O", 0.5724, 0.9429, 0.5268], ["O", 0.3148, 0.9354, 0.5245], ["O", 0.1151, 0.6062, 0.4348], ["O", 0.2424, 0.4317, 0.7677], ["Ga", 0.674, 0.8706, 0.5621], ["Ga", 0.9877, 0.8322, 0.5731], ["Ga", 0.3435, 0.7621, 0.5203], ["O", 0.6839, 0.2285, 0.8173], ["Ga", 0.7096, 0.3394, 0.5817], ["Ga", 0.61, 0.5719, 0.4948], ["O", 0.5741, 0.1757, 0.8987], ["O", 0.829, 0.8387, 0.5444], ["O", 0.4886, 0.7107, 0.4981], ["O", 0.608, 0.7221, 0.8022], ["Ga", 0.8903, 0.9356, 0.5052], ["O", 0.2329, 0.2561, 0.4682], ["Ga", 0.7133, 0.5342, 0.9014], ["O", 0.7219, 0.9688, 0.9456], ["O", 0.0072, 0.5183, 0.7371], ["O", 0.5071, 0.4024, 0.9008], ["Ga", 0.3955, 0.5053, 0.7547]]}, "definitions": "The barrier for holes is the channel's valence edge less the insulator's, and that for electrons is the insulator's conduction edge less the channel's. By our own rule, the glass's valence edge passes over one filled level for every 20 anions, which in oxides usually puts it 0.2 to 0.7 eV under the highest, and with nitrogen can put it further. Its conduction edge passes over up to as many empty levels that are spread over fewer than ten atoms.", "notes_on_the_results": {"why_null": "Most of this design's stacks have no gap, so charge can cross their interfaces and pin the line-up. The mean barriers are left null, as are those of each stack with no gap."}, "run_times": ["r²SCAN and HSE06 on the channel's crystal in our DFT code (8 atoms): 40 s on 16 vCPUs (AMD EPYC).", "melt, quench and vibrations of the glass with PET-MAD, 6 runs (125 atoms): 2,142 to 2,286 s each on 4 vCPUs (AMD EPYC).", "r²SCAN relaxation of the glass in our DFT code, 6 runs (125 atoms): 135 to 645 s each on 16 vCPUs (AMD EPYC, Intel Xeon).", "levels of the glass in our DFT code, once with HSE06 and twice with dielectric-dependent PBE0, 6 runs (125 atoms): 434 to 827 s each on 16 vCPUs (AMD EPYC).", "melt and quench of the insulator on the channel with PET-MAD, 10 runs (249 atoms): 562 to 6,340 s each on 16 vCPUs (AMD EPYC, Intel Xeon).", "r²SCAN relaxation of the stack in our DFT code, 10 runs (249 atoms): 176 to 608 s each on 16 vCPUs (AMD EPYC, Intel Xeon)."]}